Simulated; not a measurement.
{"formula": "MgCoRhAl", "space_group": "F-43m", "property": "Bader charges", "method": {"name": "r²SCAN, with Bader's analysis of the density", "program": "our DFT code", "known_error": "In our tests on over 100 crystals, our DFT code's and VASP's mean charges of an element differed by 0.01 e in the median, and by about 0.3 e at most, in perchlorates, where our DFT code's match a calculation with all the electrons."}, "notes": ["A Bader charge is not an oxidation state: in a salt it's usually smaller, and in an alloy it also counts how the atoms share the space.", "Our own script averages the atoms' charges, and gives any maximum of the density on a bond between two like atoms of a non-metal or metalloid to those atoms.", "Electrons between the atoms, as in an electride, count as an atom's unless the density has a maximum there.", "The remaining notes are on the crystal's structure and ground state.", "r²SCAN puts the magnetic metals Cr, Fe and Co too low in energy beside many of their compounds, so one that has been made can seem unstable, most of all where that element is among its competing phases.", "r²SCAN can give a metal moments that are too large, or that the real one lacks, and can choose the wrong order."], "values": {"mean_charges_e": {"Mg": 1.59, "Co": -0.95, "Rh": -2.32, "Al": 1.68}, "mean_basin_volumes_Å3": {"Mg": 4.8, "Co": 17.0, "Rh": 24.7, "Al": 7.0}}, "structure": {"cell": {"a": 5.981}, "sites": [["Mg", "4a", 0, 0, 0], ["Co", "4c", 0.25, 0.25, 0.25], ["Rh", "4d", 0.75, 0.75, 0.75], ["Al", "4b", 0.5, 0.5, 0.5]], "relaxed_in": "r²SCAN", "starting_structure": "a calculated one from the Open Quantum Materials Database"}, "ground_state": {"method": "r²SCAN", "program": "our DFT code", "energy_above_hull_meV_per_atom": 106, "magnetic_order": "antiferromagnetic"}, "run_times": {"this_property": ["Our DFT code, r²SCAN single point with Bader charges (8 atoms, 864 k-points, spin-polarised): 62 s on 4 vCPUs (AMD EPYC)."]}}